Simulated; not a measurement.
{"formula": "RbMgCl3", "space_group": "P6_3/mmc", "property": "phonon spectrum", "method": {"name": "harmonic phonons by finite displacements in r²SCAN+rVV10", "program": "The DFT code for the forces and phonopy 4.13 for the interpolation, with our own scripts for the force constants and sums", "known_error": "In our tests of r²SCAN on insulators without moments, the highest optical frequency at Γ, without any longitudinal shift, was typically 1.3% from the measured one (91 crystals) and the entropy at 298 K 1.2% (62), with nine in ten within about 6 and 4%, but one soft polar mode was 30% too low."}, "notes": ["The force constants are from frozen waves at 4 distinct wavevectors, on a superlattice that is at least 14 Å across.", "The LO–TO splitting is from Born charges and ε∞ found by perturbation theory with r²SCAN.", "The sums over the modes are given whether or not the crystal survives to each temperature, and leave out anharmonicity and thermal expansion.", "An instability between the calculated wavevectors could be missed, as could a weak one to a uniform strain.", "The Debye temperature is that of a Debye spectrum with the same mean frequency, and can lie far from the usual one, which rests on the sound waves.", "The dispersion's lines are in the reciprocal axes of the conventional cell, and run from Γ up to the wave that doubles the primitive cell. A point with * is interpolated, which is least sure for the lowest branches, and can make a real mode imaginary. At ζ = 0 the longitudinal modes have their shift for that direction.", "The remaining notes are on the crystal's structure and ground state.", "The gap of a halide in r²SCAN+rVV10 is typically 25 to 35% too narrow, by our tests."], "caution": "Some of these results are doubtful; see the notes after them.", "values": {"has_imaginary_modes": null, "highest_frequency_cm-1": 365, "optical_frequencies_at_gamma_cm-1": [16, 16, 24, 34, 34, 35, 35, 50, 52, 52, 56, 56, 58, 58, 60, 60, 61, 63, 63, 64, 64, 66, 67, 72, 72, 75, 75, 83, 83, 91, 91, 91, 96, 105, 111, 112, 112, 112, 122, 122, 138, 138, 145, 146, 146, 147, 147, 147, 159, 159, 159, 160, 160, 167, 167, 173, 173, 177, 177, 190, 190, 191, 198, 203, 203, 227, 247, 261, 261, 268, 268, 276, 281, 282, 283, 283, 286, 286, 292, 292, 304, 304, 320, 322, 343, 362, 365], "frequencies_at_zone_boundary_cm-1": {"A": [17, 17, 17, 17, 29, 29, 29, 29, 36, 36, 41, 41, 56, 56, 58, 58, 58, 58, 60, 60, 63, 63, 63, 63, 74, 74, 74, 74, 79, 79, 86, 86, 86, 86, 86, 86, 103, 103, 118, 118, 118, 118, 138, 138, 141, 141, 141, 141, 155, 155, 155, 155, 158, 158, 159, 159, 159, 159, 179, 179, 179, 179, 196, 196, 196, 196, 199, 199, 240, 240, 264, 264, 264, 264, 278, 278, 284, 284, 284, 284, 299, 299, 299, 299, 315, 315, 349, 349, 364, 364], "M": [33, 36, 48, 50, 51, 51, 52, 53, 55, 55, 58, 58, 61, 62, 62, 63, 64, 68, 69, 69, 71, 73, 76, 76, 77, 78, 82, 82, 84, 89, 89, 91, 94, 105, 113, 114, 114, 116, 117, 122, 122, 125, 125, 125, 125, 129, 130, 130, 143, 145, 149, 151, 158, 164, 167, 168, 170, 173, 173, 175, 181, 185, 186, 195, 198, 200, 204, 212, 239, 250, 256, 261, 264, 265, 266, 268, 278, 282, 282, 284, 284, 292, 302, 318, 320, 320, 322, 325, 338, 354], "L": [34, 34, 49, 49, 51, 51, 54, 54, 55, 55, 55, 55, 62, 62, 63, 63, 65, 65, 68, 68, 72, 72, 75, 75, 78, 78, 84, 84, 86, 86, 97, 97, 99, 99, 109, 109, 109, 109, 120, 120, 122, 122, 127, 127, 128, 128, 136, 136, 144, 144, 152, 152, 157, 157, 163, 163, 172, 172, 176, 176, 185, 185, 187, 187, 197, 197, 225, 225, 228, 228, 261, 261, 262, 262, 271, 271, 282, 282, 283, 283, 294, 294, 298, 298, 319, 319, 328, 328, 347, 347]}, "dispersion_cm-1": {"(ζ, 0, 0)": {"ζ = 0": [0, 0, 0, 16, 16, 24, 34, 34, 35, 35, 50, 52, 52, 56, 56, 57, 58, 60, 60, 61, 63, 63, 64, 64, 66, 67, 72, 72, 75, 83, 83, 91, 91, 91, 92, 96, 105, 111, 112, 112, 112, 122, 125, 138, 138, 145, 146, 146, 147, 147, 147, 159, 159, 159, 160, 160, 167, 173, 173, 177, 177, 180, 190, 191, 195, 197, 203, 203, 227, 247, 261, 261, 268, 268, 276, 281, 282, 283, 286, 286, 292, 292, 292, 304, 320, 322, 343, 355, 362, 365], "ζ = 1/4*": [28, 29, 32, 35, 45, 48, 48, 49, 51, 53, 55, 55, 55, 57, 60, 61, 61, 63, 63, 64, 64, 65, 66, 68, 71, 74, 74, 80, 82, 85, 85, 90, 92, 97, 98, 100, 104, 107, 111, 120, 121, 122, 124, 134, 134, 141, 141, 143, 145, 146, 148, 157, 157, 164, 166, 166, 167, 170, 173, 173, 174, 181, 188, 190, 192, 204, 209, 217, 233, 238, 247, 261, 263, 263, 267, 276, 280, 283, 285, 292, 300, 303, 304, 311, 312, 315, 332, 345, 350, 356], "ζ = 1/2": [33, 36, 48, 50, 51, 51, 52, 53, 55, 55, 58, 58, 61, 62, 62, 63, 64, 68, 69, 69, 71, 73, 76, 76, 77, 78, 82, 82, 84, 89, 89, 91, 94, 105, 113, 114, 114, 116, 117, 122, 122, 125, 125, 125, 125, 129, 130, 130, 143, 145, 149, 151, 158, 164, 167, 168, 170, 173, 173, 175, 181, 185, 186, 195, 198, 200, 204, 212, 239, 250, 256, 261, 264, 265, 266, 268, 278, 282, 282, 284, 284, 292, 302, 318, 320, 320, 322, 325, 338, 354]}, "(ζ, ζ, 0)": {"ζ = 0": [0, 0, 0, 16, 16, 24, 34, 34, 35, 35, 50, 52, 52, 56, 56, 57, 58, 60, 60, 61, 63, 63, 64, 64, 66, 67, 72, 72, 75, 83, 83, 91, 91, 91, 92, 96, 105, 111, 112, 112, 112, 122, 125, 138, 138, 145, 146, 146, 147, 147, 147, 159, 159, 159, 160, 160, 167, 173, 173, 177, 177, 180, 190, 191, 195, 197, 203, 203, 227, 247, 261, 261, 268, 268, 276, 281, 282, 283, 286, 286, 292, 292, 292, 304, 320, 322, 343, 355, 362, 365], "ζ = 1/3*": [51, 51, 51, 51, 53, 54, 54, 55, 56, 57, 62, 62, 62, 62, 66, 66, 67, 68, 68, 68, 71, 71, 71, 72, 78, 78, 86, 90, 90, 96, 97, 100, 100, 101, 102, 102, 110, 110, 113, 116, 116, 119, 119, 121, 133, 135, 139, 139, 142, 143, 143, 158, 158, 166, 167, 167, 170, 170, 173, 173, 178, 188, 190, 190, 195, 212, 212, 224, 224, 244, 244, 245, 262, 264, 264, 276, 276, 282, 283, 300, 300, 303, 304, 304, 319, 319, 319, 331, 331, 339], "ζ = 1/2": [33, 36, 48, 50, 51, 51, 52, 53, 55, 55, 58, 58, 61, 62, 62, 63, 64, 68, 69, 69, 71, 73, 76, 76, 77, 78, 82, 82, 84, 89, 89, 91, 94, 105, 113, 114, 114, 116, 117, 122, 122, 125, 125, 125, 125, 129, 130, 130, 143, 145, 149, 151, 158, 164, 167, 168, 170, 173, 173, 175, 181, 185, 186, 195, 198, 200, 204, 212, 239, 250, 256, 261, 264, 265, 266, 268, 278, 282, 282, 284, 284, 292, 302, 318, 320, 320, 322, 325, 338, 354]}, "(0, 0, ζ)": {"ζ = 0": [0, 0, 0, 16, 16, 24, 34, 34, 35, 35, 50, 52, 52, 56, 56, 57, 59, 60, 60, 61, 63, 63, 64, 64, 67, 72, 72, 75, 75, 80, 83, 83, 91, 91, 91, 96, 105, 111, 112, 112, 112, 122, 122, 138, 138, 146, 146, 147, 147, 147, 157, 159, 159, 159, 160, 160, 167, 167, 173, 173, 177, 177, 190, 190, 191, 203, 203, 215, 227, 247, 261, 261, 268, 268, 276, 281, 283, 283, 286, 286, 292, 292, 304, 304, 310, 322, 343, 354, 362, 365], "ζ = 1/4*": [6, 6, 22, 22, 22, 27, 28, 28, 33, 33, 45, 53, 55, 55, 56, 57, 59, 59, 60, 61, 63, 63, 64, 64, 72, 72, 72, 75, 75, 81, 84, 84, 87, 89, 89, 96, 99, 105, 114, 114, 121, 121, 126, 139, 139, 144, 144, 145, 150, 150, 157, 159, 159, 159, 160, 160, 161, 161, 177, 177, 178, 178, 191, 191, 193, 201, 201, 209, 233, 245, 262, 262, 266, 266, 277, 280, 284, 284, 285, 285, 294, 294, 302, 302, 311, 320, 345, 353, 363, 365], "ζ = 1/2": [17, 17, 17, 17, 29, 29, 29, 29, 36, 36, 41, 41, 56, 56, 58, 58, 58, 58, 60, 60, 63, 63, 63, 63, 74, 74, 74, 74, 79, 79, 86, 86, 86, 86, 86, 86, 103, 103, 118, 118, 118, 118, 138, 138, 141, 141, 141, 141, 155, 155, 155, 155, 158, 158, 159, 159, 159, 159, 179, 179, 179, 179, 196, 196, 196, 196, 199, 199, 240, 240, 264, 264, 264, 264, 278, 278, 284, 284, 284, 284, 299, 299, 299, 299, 315, 315, 349, 349, 364, 364]}}, "density_of_states": {"bin_width_cm-1": 20, "percent_of_modes": [0, 3, 12, 15, 8, 8, 7, 7, 8, 5, 3, 2, 3, 5, 6, 5, 2, 2, 0]}, "mean_frequency_cm-1": 153, "mean_frequency_by_element_cm-1": {"Rb": 61, "Mg": 249, "Cl": 152}, "debye_temperature_of_the_mean_frequency_K": 294, "widest_gap_cm-1": 0, "zero_point_energy_meV_per_atom": 28.5, "vibrational_free_energy_meV_per_atom": {"50 K": 27, "100 K": 22, "200 K": -2, "298 K": -36, "600 K": -184, "1000 K": -441}, "vibrational_entropy_J_per_K_mol_atoms": {"50 K": 6.1, "100 K": 15.3, "200 K": 29.0, "298 K": 38.1, "600 K": 55.0, "1000 K": 67.6}, "isochoric_heat_capacity_J_per_K_mol_atoms": {"50 K": 9.7, "100 K": 16.8, "200 K": 22.0, "298 K": 23.5, "600 K": 24.6, "1000 K": 24.8}, "isochoric_specific_heat_at_298_K_J_per_g_K": 0.544, "mean_on_site_force_constant_N_per_m": {"Rb": 21, "Mg": 97, "Cl": 61}, "rms_displacement_along_one_axis_at_298_K_Å": null, "rms_displacement_along_one_axis_at_0_K_Å": null, "rms_displacement_by_axis_at_298_K_Å": null}, "structure": {"cell": {"a": 7.041, "c": 17.482}, "sites": [["Rb", "2b", 0, 0, 0.25], ["Rb", "4f", "1/3", "2/3", 0.0872], ["Mg", "2a", 0, 0, 0], ["Mg", "4f", "1/3", "2/3", 0.6608], ["Cl", "6h", 0.5063, 0.0126, 0.25], ["Cl", "12k", 0.166, 0.332, 0.5819]], "relaxed_in": "r²SCAN+rVV10", "starting_structure": "a measured one from the Crystallography Open Database"}, "ground_state": {"method": "r²SCAN+rVV10", "program": "dft", "energy_above_hull_meV_per_atom": 0, "magnetic_order": "none"}, "notes_on_the_results": {"notes": ["The optical frequencies at Γ are without the shift of the longitudinal modes, which takes none above the highest.", "The zone's boundary is listed only where a wave doubles the cell. The softest mode there has 63% of its kinetic energy on Cl and 29% on Rb, and moves the atoms mostly perpendicular to c. Cl moves furthest.", "The spectrum has no gap wider than 6 cm⁻¹.", "A mode at Γ or on the zone's boundary is too soft, beside the calculation's noise, to be sure of its frequency or that it's real, so the displacements are unsettled and may be far off, and the sums at 50 to 200 K are less sure than the rest."]}, "run_times": {"this_property": ["r²SCAN+rVV10 single point (30 atoms, 24 k-points): 28 s on 4 vCPUs (AMD EPYC).", "r²SCAN+rVV10 single point, 49 runs: from 12 s (30 atoms, 24 k-points) to 45 s (60 atoms, 12 k-points) on 16 vCPUs, summing to 22 min.", "r²SCAN DFPT permittivity and Born charges with their ground state (30 atoms, 32 k-points, further k-points of its own for the field's response): 25 s on 16 vCPUs (AMD EPYC).", "phonopy, phonon spectrum and thermal properties from given force constants (30 atoms): 5 s on 4 vCPUs (AMD EPYC).", "phonopy, phonon density of states from given force constants (30 atoms): 3 s on 4 vCPUs (AMD EPYC).", "phonopy, phonon dispersion from given force constants (30 atoms): 2 s on 4 vCPUs (AMD EPYC).", "Together these used 6.0 vCPU-hours."]}}